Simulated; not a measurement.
{"formula": "CaHfF6", "space_group": "Fm-3m", "property": "spin–orbit splittings at the band edges", "method": {"name": "r²SCAN with spin–orbit coupling", "program": "dft", "known_error": "In our tests on 11 semiconductors with no atom heavier than tellurium, r²SCAN's split-off energies were typically 5% under the measured ones (in Carrier and Wei, arXiv:cond-mat/0403409), while its gaps are usually too narrow, and its spin splittings have had only one test against measurement (Sakano et al., arXiv:1205.3005)."}, "notes": ["The bands, and so the gap, were made self-consistent with spin–orbit coupling, with no atom moved.", "The crystal has an inversion, which with time reversal keeps every level twofold, so no band's spins are split.", "The remaining notes are on the crystal's structure and ground state.", "The gap of a halide in r²SCAN is typically 25 to 35% too narrow, by our tests."], "structure": {"cell": {"a": 8.506}, "sites": [["Ca", "4a", 0, 0, 0], ["Hf", "4b", 0.5, 0.5, 0.5], ["F", "24e", 0.2646, 0, 0]], "relaxed_in": "r²SCAN", "starting_structure": "a calculated one, made by putting other elements into a structure from the Materials Project or the Crystallography Open Database and relaxing it with the learned potential PET-OMat"}, "values": {"r²SCAN_gap_without_the_coupling_eV": 8.25, "r²SCAN_gap_with_the_coupling_eV": 8.24, "valence_top_at": "Γ", "conduction_bottom_at": "Γ", "valence_split_off_energy_eV": 0.032, "valence_spin_splitting_meV": 0, "valence_spin_splitting_coefficient_α_eV_Å": 0, "conduction_spin_splitting_meV": 0, "conduction_spin_splitting_coefficient_α_eV_Å": 0}, "ground_state": {"method": "r²SCAN", "program": "dft", "energy_above_hull_meV_per_atom": 26, "magnetic_order": "none"}, "notes_on_the_results": {"notes": ["Without the coupling, the valence edge at Γ is a threefold level. With it, the edge there is fourfold, counting spins, and a twofold level lies 32 meV lower, which is the split-off energy.", "Without the coupling, the conduction edge isn't a threefold level that lies clear of the other bands, so it gets no split-off energy.", "The remaining notes are on the crystal's structure and ground state.", "Another structure of this formula, one from our own calculations in space group P4_2/m, lies 20 meV per atom below the crystal."]}, "run_times": {"this_property": ["r²SCAN+SOC single point with band energies (8 atoms, 4×4×4 k-mesh, with a search for the band edges over many further k-points): 8 s on 16 vCPUs (AMD EPYC)."]}}